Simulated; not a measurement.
{"formula": "Sc4InSe6", "space_group": "Cmcm", "property": "band gap", "method": {"name": "HSE06, without phonons or spin–orbit coupling, but for the values that name the coupling", "program": "dft", "known_error": "In our tests HSE06 closed several narrow gaps, of up to 0.3 eV, and an optical one of 0.75 eV. A zero can also be false where the real crystal has a lower symmetry."}, "notes": ["The calculation keeps the crystal's symmetry, so it could miss a gap that needs orbitals or charges to order, or atoms to pair."], "values": {"band_gap_eV": 0.0, "band_gap_with_spin_orbit_eV": 0.0}, "structure": {"cell": {"a": 3.901, "b": 12.982, "c": 20.413}, "sites": [["Sc", "8f", 0, 0.0895, 0.1302], ["Sc", "8f", 0, 0.3656, 0.0409], ["In", "4c", 0, 0.8268, 0.25], ["Se", "4a", 0, 0, 0], ["Se", "4c", 0, 0.1553, 0.25], ["Se", "8f", 0, 0.273, 0.5816], ["Se", "8f", 0, 0.4572, 0.1544]], "relaxed_in": "r²SCAN", "starting_structure": "a calculated one from the Alexandria database"}, "ground_state": {"method": "r²SCAN", "program": "dft", "energy_above_hull_meV_per_atom": 114, "band_gap_eV": 0.0, "magnetic_order": "none"}, "notes_on_the_results": {"notes": ["When HSE06 is made self-consistent with spin–orbit coupling, there is still no gap."]}, "run_times": {"this_property": ["HSE06 single point with band energies (22 atoms, 40 k-points, bands at 8 k-points): 9.0 min on 32 vCPUs (AMD EPYC).", "r²SCAN+SOC single point with band energies (22 atoms, 54 k-points, with a search for the band edges over many further k-points): 94 s on 16 vCPUs (Intel Xeon).", "HSE06+SOC single point with band energies (22 atoms, 40 k-points, bands at 4 k-points): 44 min on 8 vCPUs (Intel Xeon).", "Together these used 11 vCPU-hours."]}}